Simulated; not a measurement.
{"series": "Binding of H₂PO₄⁻, to give Ce(IV) with n × phosphate, at a net charge of +4 − n", "what_changes": "the number of ligands, n", "about": "These values are gathered from the members' own records, and the series may have further members that aren't given here. A pair of members is compared in the methods that have both. The methods disagree on it if two put it in opposite orders, each by more than any stated margin, and it's otherwise too close to tell if one is within that margin. Signs are counted likewise. A percentage is null where the mean size is within the margin. Agreement between methods doesn't show that they're right.", "quantities": [{"quantity": "log₁₀ K of binding, with 12 outer waters", "methods_and_checks": ["Single points in def2-TZVPD and SMD water, with any CCSD(T) in a local approximation (DLPNO) and near its basis limit, on B3LYP-D4's structures and vibrations of the lowest forms that a learned potential proposed, at 25 °C. Any CCSD(T) has ωB97M-V's outer waters. All methods share their arrangements, which scatter by about 6 kJ/mol a solute, so small differences between members may be chance. Against 553 binding constants that were measured, or follow from measured constants, ωB97M-V's values with 12 outer waters were 2.5 powers of ten off on average (50% of their mean size), with a mean error of +1.8. The other methods' average misses were: PBE0-D3(BJ) 3.3, r²SCAN-D4 2.9, CCSD(T) 2.5 (on 131). Between like-charged cases that differ only in the ion or the ligand, the 2741 changes were off by 67% of their measured mean size, and 92% of the 1754 of a power of ten or more had the right sign. Within one oxidation state, the 2708 changes were off by 67% of their measured mean size, and 92% of the 1736 of a power of ten or more had the right sign. The check of ωB97M-V, whose marks were 2 powers of ten, 50% and 85%, was missed."], "members": [{"member": "n = 1", "note": "[Ce(H₂O)₉]⁴⁺ + H₂PO₄⁻ ⇌ [Ce(H₂PO₄)(H₂O)₈]³⁺ + H₂O.", "ωB97M-V": 0.9, "PBE0-D3(BJ)": 2.8, "r²SCAN-D4": 1.3}, {"member": "n = 2", "note": "[Ce(H₂PO₄)(H₂O)₈]³⁺ + H₂PO₄⁻ ⇌ [Ce(H₂PO₄)₂(H₂O)₇]²⁺ + H₂O.", "ωB97M-V": 6.5, "PBE0-D3(BJ)": 7.6, "r²SCAN-D4": 6.9}], "agreement": {"margin": 0.5, "all methods": {"on_each_member's_sign": {"agree": 2, "disagree": 0}, "on_each_pair's_order": {"agree": 1, "disagree": 0}}, "PBE0-D3(BJ) against ωB97M-V": {"on_each_member's_sign": {"agree": 2, "disagree": 0}, "on_each_pair's_order": {"agree": 1, "disagree": 0}, "mean_difference": 1.5, "mean_absolute_difference_as_percent_of_the_mean_size": 40.5, "mean_absolute_difference_in_changes_between_members_as_percent_of_their_mean_size": 14.3}, "r²SCAN-D4 against ωB97M-V": {"on_each_member's_sign": {"agree": 2, "disagree": 0}, "on_each_pair's_order": {"agree": 1, "disagree": 0}, "mean_difference": 0.4, "mean_absolute_difference_as_percent_of_the_mean_size": 10.8, "mean_absolute_difference_in_changes_between_members_as_percent_of_their_mean_size": 0.0}}}, {"quantity": "log₁₀ K of binding, with no outer waters", "methods_and_checks": ["Single points in def2-TZVPD and SMD water, with any CCSD(T) in a local approximation (DLPNO) and near its basis limit, on B3LYP-D4's structures and vibrations of the lowest forms that a learned potential proposed, at 25 °C. Each species' form was chosen by ωB97M-V, allowing for outer waters, and so needn't be its lowest without them, or in another method. Against 553 binding constants that were measured, or follow from measured constants, ωB97M-V's values with no outer waters were 9.3 powers of ten off on average (185% of their mean size), with a mean error of +9.3. The other methods' average misses were: PBE0-D3(BJ) 10.0, r²SCAN-D4 10.1, LC-ωPBE-D3(BJ) 10.4, CCSD(T) 9.1 (on 188). Between like-charged cases that differ only in the ion or the ligand, the 2741 changes were off by 121% of their measured mean size, and 93% of the 1754 of a power of ten or more had the right sign. Within one oxidation state, the 2708 changes were off by 120% of their measured mean size, and 93% of the 1736 of a power of ten or more had the right sign. The check of ωB97M-V, whose marks were 2 powers of ten, 50% and 85%, was missed."], "members": [{"member": "n = 1", "note": "[Ce(H₂O)₉]⁴⁺ + H₂PO₄⁻ ⇌ [Ce(H₂PO₄)(H₂O)₈]³⁺ + H₂O.", "ωB97M-V": 11.5, "PBE0-D3(BJ)": 12.6, "r²SCAN-D4": 12.6, "LC-ωPBE-D3(BJ)": 12.0}, {"member": "n = 2", "note": "[Ce(H₂PO₄)(H₂O)₈]³⁺ + H₂PO₄⁻ ⇌ [Ce(H₂PO₄)₂(H₂O)₇]²⁺ + H₂O.", "ωB97M-V": 12.7, "PBE0-D3(BJ)": 14.1, "r²SCAN-D4": 14.3, "LC-ωPBE-D3(BJ)": 13.7}], "agreement": {"margin": 0.5, "all methods": {"on_each_member's_sign": {"agree": 2, "disagree": 0}, "on_each_pair's_order": {"agree": 1, "disagree": 0}}, "PBE0-D3(BJ) against ωB97M-V": {"on_each_member's_sign": {"agree": 2, "disagree": 0}, "on_each_pair's_order": {"agree": 1, "disagree": 0}, "mean_difference": 1.25, "mean_absolute_difference_as_percent_of_the_mean_size": 10.3, "mean_absolute_difference_in_changes_between_members_as_percent_of_their_mean_size": 25.0}, "r²SCAN-D4 against ωB97M-V": {"on_each_member's_sign": {"agree": 2, "disagree": 0}, "on_each_pair's_order": {"agree": 1, "disagree": 0}, "mean_difference": 1.35, "mean_absolute_difference_as_percent_of_the_mean_size": 11.2, "mean_absolute_difference_in_changes_between_members_as_percent_of_their_mean_size": 41.7}, "LC-ωPBE-D3(BJ) against ωB97M-V": {"on_each_member's_sign": {"agree": 2, "disagree": 0}, "on_each_pair's_order": {"agree": 1, "disagree": 0}, "mean_difference": 0.75, "mean_absolute_difference_as_percent_of_the_mean_size": 6.2, "mean_absolute_difference_in_changes_between_members_as_percent_of_their_mean_size": 41.7}}}, {"quantity": "the product's shortest bond from the centre to that ligand, in Å", "methods_and_checks": ["B3LYP-D4 in C-PCM water, with no outer waters. Each species' form was chosen by ωB97M-V, allowing for outer waters, and so needn't be its lowest without them, or in another method."], "members": [{"member": "n = 1", "note": "In [Ce(H₂PO₄)(H₂O)₈]³⁺.", "B3LYP-D4": 2.204}, {"member": "n = 2", "note": "In [Ce(H₂PO₄)₂(H₂O)₇]²⁺.", "B3LYP-D4": 2.195}]}]}